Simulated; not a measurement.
{"formula": "PrSbO4", "space_group": "P2_1/c", "property": "elastic stiffness", "method": {"name": "r²SCAN, from the stresses under strains of about 1% with the atoms relaxed, at 0 K", "program": "our DFT code", "known_error": "In our tests of r²SCAN on semiconductors and insulators without moments, the bulk modulus was typically 6% from the measured one (167 crystals), and the shear modulus 4%, mostly too high (57)."}, "notes": ["The constants are the independent ones, in Voigt's notation, with x along a and y in the plane of a and b.", "The first three moduli are a polycrystal's, as Hill's means of Reuss's and Voigt's bounds, and they give the sound speeds and the Debye temperature. The hydrostatic bulk modulus is a single crystal's, in the limit of zero pressure. The minimum conductivity is Cahill's estimate of what vibrations alone would carry in the same solid fully disordered, at high temperature, and isn't the crystal's.", "An elastically stable crystal can still have unstable vibrations.", "With 4f held in the core, any softening from those electrons' order or their response to a strain is left out. In our tests on 19 such crystals of trivalent lanthanides, eight of them elements, the bulk modulus was typically 4% from the measured one.", "The values leave out spin–orbit coupling.", "The remaining notes are on the crystal's structure and ground state.", "Pr is calculated as trivalent, with its 4f electrons held in the core, so their moment and levels are left out. Its PAW file is pslibrary's, regenerated with an added f projector that was set by agreement with VASP.", "Pr's filled 4f level can really lie above the anions' bands, and narrow the gap greatly.", "The gap in r²SCAN is usually too narrow, unless a real 4f level lies inside it.", "The ground state's values with spin–orbit coupling are our DFT code's without it, plus the changes that VASP finds in r²SCAN, since our DFT code can't add it with our PAW files that hold 4f electrons in the core."], "caution": "Some of these results are doubtful; see the notes after them.", "structure": {"cell": {"a": 5.361, "b": 5.067, "c": 13.429, "beta": 108.49}, "sites": [["Pr", "4e", 0.152, 0.1868, 0.1629], ["Sb", "4e", 0.4158, 0.2479, 0.4296], ["O", "4e", 0.0804, 0.1246, 0.3338], ["O", "4e", 0.2544, 0.5633, 0.476], ["O", "4e", 0.3655, 0.0728, 0.558], ["O", "4e", 0.4838, 0.0995, 0.8097]], "relaxed_in": "r²SCAN", "starting_structure": "a calculated one from the Materials Project"}, "values": {"bulk_modulus_GPa": 88.3, "shear_modulus_GPa": 51.8, "young_modulus_GPa": 130, "poisson_ratio": 0.25, "elastically_stable": true, "elastic_constants_GPa": {"C11": 151, "C12": 55.5, "C13": 80.0, "C22": 147, "C23": 65.3, "C33": 214, "C44": 63.6, "C55": 48.1, "C66": 57.0, "C15": 28.3, "C25": 28.8, "C35": 46.7, "C46": 2.5}, "density_g_per_cm3": 6.27, "hydrostatic_bulk_modulus_GPa": 75.1, "bulk_modulus_bounds_GPa": [75.1, 101], "shear_modulus_bounds_GPa": [49.2, 54.4], "universal_anisotropy_index": 0.88, "bulk_over_shear_modulus": 1.7, "young_moduli_along_x_y_z_GPa": [112, 115, 144], "linear_compressibilities_along_x_y_z_per_TPa": [4.6, 5.41, 3.3], "longitudinal_sound_speed_km_per_s": 5.01, "transverse_sound_speed_km_per_s": 2.87, "mean_sound_speed_km_per_s": 3.19, "debye_temperature_K": 391, "minimum_lattice_thermal_conductivity_W_per_m_K": 1.0}, "ground_state": {"method": "r²SCAN", "program": "our DFT code", "energy_above_hull_meV_per_atom": 8, "magnetic_order_without_4f_moments": "none"}, "notes_on_the_results": {"notes": ["The crystal is so anisotropic that its polycrystal's bulk modulus, and what follows from that, is only a rough guide.", "The remaining notes are on the crystal's structure and ground state.", "The crystal lies 8 meV per atom above another structure of this formula, one from the Materials Project in space group P2_1/c too but with its atoms arranged differently."]}, "run_times": {"this_property": ["Our DFT code, r²SCAN relaxation in a fixed cell for the elastic constants, 9 runs (24 atoms, 60 k-points): from 15 s to 31 s (both of those: 5 steps) on 16 vCPUs (AMD EPYC), summing to 3.3 min."]}}